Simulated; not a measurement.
{"formula": "CsSr2BiO5", "space_group": "Immm", "property": "refractive index and optical absorption", "method": {"name": "r²SCAN by independent particles, moved to HSE06's gap, without excitons, local fields, phonons or spin–orbit coupling", "program": "dft", "known_error": "In our tests on 54 crystals with direct gaps over 1.2 eV, it missed the refractive index measured below the gap by 3% on average, while Abbe numbers were about a quarter too high, and absorption near the edge was often only half the measured."}, "notes": ["If p, d or f levels of Bi form a band edge, spin–orbit coupling mixes them, which can brighten a weak or forbidden transition, though not one that parity forbids, and can shrink the spread between polarisations.", "The onsets share the error of HSE06's gap. In our tests on 150 semiconductors to which it gave 1 to 4 eV, HSE06 missed the measured gap by 0.3 eV on average, and was up to about 1 eV too narrow in ionic ones.", "The remaining notes are on the crystal's structure and ground state.", "The gap in r²SCAN is typically 20 to 30% too narrow, by our tests."], "values": {"refractive_index_at_long_wavelengths": 1.95, "electronic_permittivity": 3.78, "refractive_index_at_589_nm": 2.01, "refractive_index_at_589_nm_by_polarisation": {"along a": 1.99, "along b": 1.98, "along c": 2.06}, "birefringence_at_long_wavelengths": 0.074, "birefringence_at_589_nm": 0.081, "abbe_number": 19, "onset_of_direct_absorption_at_1_per_μm_eV": 3.43, "onset_above_band_gap_eV": 0.66, "onset_of_direct_absorption_at_10_per_μm_eV": 3.84, "direct_absorption_at_589_nm_per_μm": 0, "efficiency_of_an_ideal_solar_cell_0.5_μm_thick_by_direct_absorption_percent": 2.1}, "structure": {"cell": {"a": 4.277, "b": 6.462, "c": 11.492}, "sites": [["Cs", "2a", 0, 0, 0], ["Sr", "4j", 0.5, 0, 0.2765], ["Bi", "2c", 0.5, 0.5, 0], ["O", "2d", 0.5, 0, 0.5], ["O", "8l", 0, 0.2145, 0.3622]], "relaxed_in": "r²SCAN", "starting_structure": "a guess, made by putting other elements into another crystal's structure, and relaxing or resizing it with learned potentials"}, "ground_state": {"method": "r²SCAN", "program": "dft", "energy_above_hull_meV_per_atom": 0, "magnetic_order": "none"}, "notes_on_the_results": {"notes": ["Every transition is moved up by 1.00 eV, which makes the least direct gap 2.87 eV, as in HSE06. The band gap in HSE06 is 2.77 eV, and without phonons nothing is absorbed between the two.", "The transition across r²SCAN's least direct gap, at Γ, is forbidden or nearly so: its Kane energy 2|p|²/m is under 0.01 eV. The first transition at that point whose mean Kane energy is 1 eV or more lies 0.65 eV higher.", "Direct absorption that is under 1 per μm, but can still matter in a thick piece, begins at the least direct gap of 2.87 eV.", "Some polarisation reaches 1 per μm at 3.10 eV, and at 3.67 eV all of them do, a spread of 0.57 eV. By axis, it is first reached at 3.51 eV along a, 3.10 eV along b and 3.67 eV along c.", "Up to 10 eV, the mean ε₂, smoothed by 0.1 eV, has peaks of 2.3 at 4.2 eV, 4.5 at 6.9 eV and 4.6 at 8.2 eV.", "Sunlight (AM1.5G) offers 3.4 mA/cm² above the band gap of 2.77 eV, of which a film 500 nm thick on a mirror, with no reflection at its front, absorbs 0.9 by direct transitions. With only the radiative loss of a perfect absorber with that gap, a film's efficiency would be 2.1%."]}, "run_times": {"this_property": ["HSE06 single point with band energies (9 atoms, 72 k-points, bands at 1 k-point): 18 s on 16 vCPUs (Intel Xeon).", "r²SCAN single point with independent-particle optics (9 atoms, 120 k-points, 60-point k-mesh for the optics, 80 bands, k·p interpolation between the k-points): 36 s on 4 vCPUs (Intel Xeon).", "r²SCAN single point with independent-particle optics (9 atoms, 120 k-points, 1 k-point for the optics, 25 empty bands): 9 s on 4 vCPUs (AMD EPYC).", "Together these used 7.8 vCPU-minutes."]}}